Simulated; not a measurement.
{"formula": "PbBrCl", "space_group": "Pnma", "property": "phonon spectrum", "method": {"name": "harmonic phonons by finite displacements in r²SCAN+rVV10", "program": "The DFT code for the forces and phonopy 4.13 for the interpolation, with our own scripts for the force constants and sums", "known_error": "In our tests of r²SCAN on insulators without moments, the highest optical frequency at Γ, without any longitudinal shift, was typically 1.3% from the measured one (91 crystals) and the entropy at 298 K 1.2% (62), with nine in ten within about 6 and 4%, but one soft polar mode was 30% too low."}, "notes": ["The force constants are from frozen waves at 12 distinct wavevectors, on a superlattice that is at least 15 Å across.", "The LO–TO splitting is from Born charges and ε∞ found by perturbation theory with r²SCAN.", "The optical frequencies at Γ are without the shift of the longitudinal modes.", "The sums over the modes are given whether or not the crystal survives to each temperature, and leave out anharmonicity and thermal expansion.", "An instability between the calculated wavevectors could be missed, as could a weak one to a uniform strain.", "The Debye temperature is that of a Debye spectrum with the same mean frequency, and can lie far from the usual one, which rests on the sound waves.", "The dispersion's lines are in the reciprocal axes of the conventional cell, and run from Γ up to the wave that doubles the primitive cell. A point with * is interpolated, which is least sure for the lowest branches, and can make a real mode imaginary. At ζ = 0 the longitudinal modes have their shift for that direction.", "Wavevectors q are in the reciprocal axes of the conventional cell.", "The vibrations are calculated without spin–orbit coupling, which can shift them with such heavy atoms.", "The remaining notes are on the crystal's structure and ground state.", "Without spin–orbit coupling, the gap in r²SCAN+rVV10 of a halide of Tl or Pb is typically about 10% too narrow.", "With spin–orbit coupling a gap in r²SCAN+rVV10 is usually too narrow, so it needn't be nearer the real one than the gap without."], "caution": "The crystal's structure or ground state is in some doubt; see the notes after the results.", "structure": {"cell": {"a": 7.755, "b": 4.572, "c": 9.179}, "sites": [["Pb", "4c", 0.247, 0.25, 0.1045], ["Br", "4c", 0.4719, 0.25, 0.8318], ["Cl", "4c", 0.3585, 0.25, 0.4318]], "relaxed_in": "r²SCAN+rVV10", "starting_structure": "a calculated one from the Materials Project"}, "values": {"has_imaginary_modes": false, "highest_frequency_cm-1": 210, "optical_frequencies_at_gamma_cm-1": [26, 27, 34, 35, 36, 42, 49, 58, 64, 73, 73, 82, 83, 85, 86, 89, 89, 94, 96, 104, 117, 137, 148, 153, 154, 160, 169, 171, 176, 181, 184, 188, 199], "highest_longitudinal_frequency_at_gamma_cm-1": 210, "frequencies_at_zone_boundary_cm-1": {"q = (0, 0, 1/2)": [22, 22, 23, 23, 29, 29, 42, 42, 57, 57, 66, 66, 67, 67, 75, 75, 87, 87, 93, 93, 99, 99, 120, 120, 141, 141, 155, 155, 171, 171, 178, 178, 186, 186, 200, 200], "q = (1/2, 0, 0)": [24, 24, 27, 27, 29, 29, 34, 34, 59, 59, 61, 61, 69, 69, 83, 83, 92, 92, 92, 92, 101, 101, 122, 122, 153, 153, 155, 155, 163, 163, 176, 176, 187, 187, 195, 195], "q = (1/2, 0, 1/2)": [27, 27, 29, 29, 30, 30, 38, 38, 59, 59, 67, 67, 72, 72, 77, 77, 86, 86, 89, 89, 102, 102, 121, 121, 143, 143, 153, 153, 172, 172, 179, 179, 187, 187, 197, 197], "q = (1/2, 1/2, 1/2)": [29, 29, 29, 29, 40, 40, 40, 40, 65, 65, 65, 65, 76, 76, 76, 76, 87, 87, 87, 87, 100, 100, 100, 100, 142, 142, 142, 142, 157, 157, 157, 157, 196, 196, 196, 196], "q = (1/2, 1/2, 0)": [31, 31, 31, 31, 42, 42, 42, 42, 65, 65, 65, 65, 77, 77, 77, 77, 85, 85, 85, 85, 101, 101, 101, 101, 140, 140, 140, 140, 155, 155, 155, 155, 198, 198, 198, 198], "q = (0, 1/2, 0)": [31, 31, 34, 34, 36, 36, 48, 48, 65, 65, 69, 69, 72, 72, 81, 81, 89, 89, 90, 90, 95, 95, 108, 108, 131, 131, 144, 144, 154, 154, 159, 159, 193, 193, 200, 200], "q = (0, 1/2, 1/2)": [32, 32, 34, 34, 43, 43, 45, 45, 60, 60, 66, 66, 68, 68, 87, 87, 90, 90, 91, 91, 96, 96, 110, 110, 131, 131, 148, 148, 153, 153, 158, 158, 192, 192, 199, 199]}, "dispersion_cm-1": {"(ζ, 0, 0)": {"ζ = 0": [0, 0, 0, 26, 27, 34, 35, 36, 49, 58, 64, 65, 73, 82, 83, 85, 86, 89, 89, 93, 96, 104, 117, 126, 148, 153, 154, 160, 162, 169, 171, 176, 181, 184, 188, 210], "ζ = 1/4*": [14, 19, 26, 27, 28, 33, 34, 36, 47, 55, 56, 66, 76, 79, 83, 84, 90, 90, 92, 94, 95, 103, 118, 125, 149, 154, 155, 158, 161, 166, 173, 177, 185, 186, 188, 206], "ζ = 1/2": [24, 24, 27, 27, 29, 29, 34, 34, 59, 59, 61, 61, 69, 69, 83, 83, 92, 92, 92, 92, 101, 101, 122, 122, 153, 153, 155, 155, 163, 163, 176, 176, 187, 187, 195, 195]}, "(0, ζ, 0)": {"ζ = 0": [0, 0, 0, 26, 27, 34, 35, 36, 42, 58, 64, 73, 73, 82, 83, 85, 86, 89, 89, 94, 96, 104, 117, 117, 137, 148, 153, 154, 169, 171, 176, 181, 184, 188, 199, 203], "ζ = 1/4": [24, 26, 28, 30, 33, 50, 51, 54, 54, 58, 59, 72, 73, 75, 78, 85, 85, 85, 93, 94, 99, 99, 106, 111, 136, 138, 141, 152, 160, 164, 167, 171, 190, 198, 198, 199], "ζ = 1/2": [31, 31, 34, 34, 36, 36, 48, 48, 65, 65, 69, 69, 72, 72, 81, 81, 89, 89, 90, 90, 95, 95, 108, 108, 131, 131, 144, 144, 154, 154, 159, 159, 193, 193, 200, 200]}, "(0, 0, ζ)": {"ζ = 0": [0, 0, 0, 26, 27, 34, 35, 40, 42, 49, 58, 73, 73, 75, 82, 83, 85, 89, 89, 94, 96, 104, 117, 123, 137, 148, 154, 159, 160, 171, 176, 181, 184, 188, 199, 202], "ζ = 1/4*": [12, 13, 25, 26, 27, 32, 33, 43, 44, 54, 64, 69, 70, 71, 77, 83, 85, 88, 90, 95, 95, 102, 118, 122, 138, 147, 150, 159, 167, 171, 176, 181, 185, 188, 200, 202], "ζ = 1/2": [22, 22, 23, 23, 29, 29, 42, 42, 57, 57, 66, 66, 67, 67, 75, 75, 87, 87, 93, 93, 99, 99, 120, 120, 141, 141, 155, 155, 171, 171, 178, 178, 186, 186, 200, 200]}}, "density_of_states": {"bin_width_cm-1": 20, "percent_of_modes": [1, 16, 9, 16, 18, 7, 4, 11, 7, 10, 2]}, "mean_frequency_cm-1": 100, "mean_frequency_by_element_cm-1": {"Pb": 53, "Br": 90, "Cl": 158}, "debye_temperature_of_the_mean_frequency_K": 193, "widest_gap_cm-1": 0, "zero_point_energy_meV_per_atom": 18.7, "vibrational_free_energy_meV_per_atom": {"50 K": 17, "100 K": 8, "200 K": -24, "298 K": -68, "600 K": -247, "1000 K": -545}, "vibrational_entropy_J_per_K_mol_atoms": {"50 K": 10.5, "100 K": 22.6, "200 K": 38.0, "298 K": 47.6, "600 K": 64.8, "1000 K": 77.5}, "isochoric_heat_capacity_J_per_K_mol_atoms": {"50 K": 13.8, "100 K": 20.5, "200 K": 23.6, "298 K": 24.3, "600 K": 24.8, "1000 K": 24.9}, "isochoric_specific_heat_at_298_K_J_per_g_K": 0.226, "mean_on_site_force_constant_N_per_m": {"Pb": 45, "Br": 43, "Cl": 55}, "rms_displacement_along_one_axis_at_298_K_Å": {"Pb": 0.156, "Br": 0.133, "Cl": 0.125}, "rms_displacement_along_one_axis_at_0_K_Å": {"Pb": 0.044, "Br": 0.052, "Cl": 0.059}, "rms_displacement_by_axis_at_298_K_Å": {"Pb": {"a": 0.161, "b": 0.156, "c": 0.151}, "Br": {"a": 0.129, "b": 0.141, "c": 0.129}, "Cl": {"a": 0.126, "b": 0.123, "c": 0.125}}}, "ground_state": {"method": "r²SCAN+rVV10", "program": "dft", "energy_above_hull_meV_per_atom": 0, "magnetic_order": "none"}, "notes_on_the_results": {"notes": ["The zone's boundary is listed only where a wave doubles the cell. The softest mode there has 86% of its kinetic energy on Pb, and moves the atoms mostly along b. Pb moves furthest.", "The spectrum has no gap wider than 6 cm⁻¹.", "The remaining notes are on the crystal's structure and ground state.", "Learned potentials relaxed some other structures of this formula and put them higher, and DFT didn't calculate them, so one may still be lower."]}, "run_times": {"this_property": ["r²SCAN+rVV10 single point, 13 runs (12 atoms, 32 k-points): 11 to 18 s each on 4 vCPUs (AMD EPYC), summing to 3.2 min.", "r²SCAN+rVV10 single point, 58 runs: from 9 s (24 atoms, 16 k-points) to 24 s (48 atoms, 8 k-points) on 16 vCPUs (AMD EPYC), summing to 13 min.", "r²SCAN DFPT permittivity and Born charges with their ground state (12 atoms, 45 k-points, further k-points of its own for the field's response): 15 s on 16 vCPUs (AMD EPYC).", "phonopy, phonon spectrum and thermal properties from given force constants (12 atoms): 2 s on 4 vCPUs (AMD EPYC).", "phonopy, phonon density of states from given force constants (12 atoms): 2 s on 4 vCPUs (AMD EPYC).", "phonopy, phonon dispersion from given force constants (12 atoms): 2 s on 4 vCPUs (AMD EPYC).", "Together these used 3.9 vCPU-hours."]}}